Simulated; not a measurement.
{"material": "amorphous Si₉₅Al₅ oxynitride with 33% N", "nominal_atomic_percent": {"Al": 1.86, "N": 20.76, "O": 42.14, "Si": 35.25}, "how_its_cells_were_made": "The learned potential PET-MAD-S 1.6 cooled 6 melts of about 98 atoms (starting temperature 3700 to 4300 K) at 82 to 96 K/ps, with its pressure corrected to DFT's, to 45% of their starting temperature, and then to 300 K in a few ps. VASP, in r²SCAN+rVV10 without spin, then relaxed each glass's atoms and volume at 0 K. Springs kept the hot anions from pairing. So fast a quench leaves more disorder than a real glass has, and the composition may really crystallise or unmix.", "cells": 6, "density": {"method": "The volume that VASP's r²SCAN+rVV10 gave after the learned potential's quench.", "known_error": "It was 4% from the measured density (root mean square) in 45 oxide glasses and dense films.", "g_per_cm3": 2.56}, "thermal_conductivity": {"method": "Calculated by the harmonic theory of Allen and Feldman, in r²SCAN+rVV10 without spin, by our plane-wave PAW DFT code. That relaxed each cell's atoms again at its volume, to 0.003 eV/Å, and found its force constants by perturbation theory, at 500 eV and Γ. They were interpolated to 4×4×4 wavevectors, with the long-ranged forces of the Born charges. A mode's diffusivity sums its couplings to the others by the heat flux, and we gave that sum's delta function a Gaussian's standard deviation of 1.7 meV, which is four spacings of the lower half of the modes. The modes have Bose–Einstein statistics, and the structure is frozen at every temperature. Anharmonicity, the long free paths of sound waves, any electrons' heat and a film's interfaces are left out.", "known_error": "It usually reads low, and it failed its check on films. For about 55 bulk oxide glasses at room temperature, it gave a median 0.8 of the measured value, and 0.65 to 1.1 for eight in ten. About a quarter of those were measured as diffusivities, which we multiplied by our own heat capacities. For 19 oxide and nitride films the median was 0.8 too, but that range was 0.5 to 1.6, and it predicted the changes between one laboratory's films no better than assuming none. In–Zn and In–Ga–Zn oxides read 0.45 to 0.75, and no oxide of Hf or Zr could be checked. Other temperatures are nearly unchecked, and the cold values can be much lower still, as Si₃N₄'s was at 100 K.", "numerical_tests": "In tests on three to fourteen oxide cells each, other k-points, a higher cutoff or HSE06 moved the value at 300 K by under 2%. Twice the atoms moved Al₂O₃'s by 2%, and SiO₂'s by −1 ± 8%. VASP's force constants, with our own sum, agreed within 3% in two cells.", "cautions": ["Some of these results are doubtful; see the notes after them."], "at_300_k_w_per_m_k": 1.03, "its_standard_error_over_the_cells": 0.03, "by_cell_at_300_k_w_per_m_k": {"1": 0.911, "2": 1.04, "3": 1.07, "4": 1.0, "5": 1.09, "6": 1.04}, "thermal_diffusivity_at_300_k_mm2_per_s": 0.559, "by_temperature_w_per_m_k": {"100 K": 0.434, "150 K": 0.654, "200 K": 0.815, "250 K": 0.935, "300 K": 1.03, "400 K": 1.15, "500 K": 1.23, "600 K": 1.28}, "notes_on_the_results": {"cautions": ["In cell 6, some interpolated modes away from Γ are imaginary, and are left out."]}}, "minimum_thermal_conductivity": {"method": "Cahill and Pohl's formula, for comparison, with the speeds of sound from Voigt's averages of VASP's r²SCAN+rVV10 elastic constants. For those a learned potential proposed how the ions follow a strain.", "known_error": "For about 75 oxides and nitrides, the value at 300 K was a median 1.0 times the measured one, and 0.7 to 1.6 for eight in ten. Such cells' Young's moduli average about a fifth under the measured ones, so the speeds are probably a tenth low.", "longitudinal_and_transverse_speeds_km_per_s": [7.49, 4.39], "at_300_k_w_per_m_k": 1.3, "at_high_temperature_w_per_m_k": 1.6}, "thermodynamics": {"method": "Our harmonic sums over the same r²SCAN+rVV10 modes of our DFT code, at constant volume.", "known_error": "They weren't checked against measurements. They leave out anharmonicity, expansion, the glass transition and the configurational entropy.", "heat_capacity_j_per_g_k": {"100 K": 0.218, "150 K": 0.371, "200 K": 0.505, "250 K": 0.62, "300 K": 0.718, "400 K": 0.867, "500 K": 0.967, "600 K": 1.03}, "vibrational_entropy_at_300_k_j_per_k_and_mole_of_atoms": 12.3, "zero_point_energy_mev_per_atom": 107.0}, "vibrations": {"method": "Our sums over the same harmonic r²SCAN+rVV10 modes and Allen–Feldman diffusivities of our DFT code, with the cells pooled. A participation ratio is 1 where all atoms share a mode's energy equally.", "known_error": "They weren't checked against measurements. In four cells of various glasses, VASP's wavenumbers agreed within about 5 cm⁻¹ (root mean square). So small a cell describes the lowest band poorly, and overstates a localised mode's participation ratio.", "columns": ["per cent of the modes", "their mean diffusivity in mm²/s", "per cent of the conductivity at 300 K", "their mean participation ratio at Γ", "per cent of the infrared intensity at Γ, by the Born charges of every cell"], "by_wavenumber_per_cm": {"0 to 100": [3.1, 1.164, 11.1, 0.37, 0.1], "100 to 200": [10.0, 0.81, 23.9, 0.48, 0.4], "200 to 300": [12.2, 0.666, 22.3, 0.48, 1.3], "300 to 400": [13.5, 0.561, 18.7, 0.49, 4.4], "400 to 500": [11.6, 0.419, 10.5, 0.47, 7.0], "500 to 600": [6.7, 0.349, 4.2, 0.38, 4.2], "600 to 700": [6.4, 0.346, 3.3, 0.35, 4.5], "700 to 800": [8.1, 0.26, 2.4, 0.33, 10.9], "800 to 900": [7.1, 0.201, 1.3, 0.25, 14.4], "900 to 1000": [6.3, 0.166, 0.7, 0.15, 20.7], "1000 to 1100": [7.5, 0.207, 0.8, 0.2, 20.0], "1100 to 1200": [5.5, 0.267, 0.6, 0.16, 8.7], "1200 to 1300": [1.8, 0.229, 0.1, 0.08, 2.8], "1300 to 1400": [0.2, 0.044, 0.0, 0.02, 0.7]}}, "dielectric_response": {"method": "Perturbation theory in r²SCAN+rVV10 by our DFT code, on a shifted 2×2×2 mesh, with the ions' part from the harmonic modes at Γ. One soft mode can dominate that part in a cell, so these are medians over every cell.", "known_error": "These weren't themselves checked against measurements. In 356 oxide cells both constants were a median 2% above those of a method in VASP, whose static constant erred by about 25% against measured oxides. That one was 1.6 to 1.8 times too high for five of nine films with much La or Zr, and only 0.4 to 0.6 of the four highest measured constants, those of Nb₂O₅, SrTa₂O₆, LaLuO₃ and a bismuth borate.", "electronic_dielectric_constant": 2.79, "static_dielectric_constant": 5.64, "mean_born_charges_e": {"Al": 2.75, "N": -2.09, "O": -1.77, "Si": 3.21}}, "run_times": ["r²SCAN+rVV10 relaxation, perturbation theory with a field and Allen–Feldman sums in our DFT code, 6 runs (97 to 100 atoms): 331 to 452 s each on 16 vCPUs (AMD EPYC)."]}